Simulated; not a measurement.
{"formula": "NbSe3", "space_group": "P2_1/m", "property": "surface energy and work function", "of": {"face": "(0 0 1)", "terminations": ["Se, with 2 Se at 0.28 Å and Nb at 0.82 Å beneath it as cut", "Se, with Se at 0.41 Å and Se at 0.58 Å beneath it as cut"]}, "method": {"name": "r²SCAN+rVV10 on a slab", "program": "dft", "known_error": "In our r²SCAN tests, work functions were 0.2 eV too low on average and up to 0.7 (37 faces of 16 crystals), and five elements' mean surface energies within 21% of measurement; compounds' are untested."}, "notes": ["The surface stress is rough: in our test on one face of a metal, it went from 0.8 to 1.9 N/m with the mesh and the thickness.", "Layers, chains or molecules can stay where the learned potential left them, with forces under the limit, so the outer atoms' moves are unsure.", "The slab's two sides differ, so its energy and stress are their means, and any pair of numbers is in the order of the terminations.", "The slab is bare and stoichiometric. A learned potential (PET-OMat) chose its cut and starting positions, from which r²SCAN+rVV10 relaxed it, with its middle held. A reconstruction may have been missed, and no other thickness was tried."], "structure": {"cell": {"a": 10.087, "b": 3.495, "c": 15.586, "beta": 108.17}, "sites": [["Nb", "2e", 0.0351, 0.25, 0.3825], ["Nb", "2e", 0.3338, 0.25, 0.0389], ["Nb", "2e", 0.3886, 0.25, 0.7066], ["Se", "2e", 0.1235, 0.25, 0.5671], ["Se", "2e", 0.406, 0.25, 0.2241], ["Se", "2e", 0.4619, 0.25, 0.906], ["Se", "2e", 0.5807, 0.25, 0.4124], ["Se", "2e", 0.7551, 0.25, 0.586], ["Se", "2e", 0.7784, 0.25, 0.2518], ["Se", "2e", 0.8281, 0.25, 0.0754], ["Se", "2e", 0.8394, 0.25, 0.9254], ["Se", "2e", 0.934, 0.25, 0.7368]], "relaxed_in": "r²SCAN+rVV10", "starting_structure": "a measured one from the Crystallography Open Database", "slab": {"atoms": 24, "thickness_A": 14.8, "surface_cell": {"a": 3.49, "b": 10.09, "gamma": 90.0}}}, "values": {"mean_surface_energy_J_per_m2": 0.38, "work_function_eV": [4.5, 5.32], "mean_tensile_surface_stress_averaged_over_directions_N_per_m": 0.3, "outer_atoms_move_out_from_slab_middle_A": [{"Se": -0.04}, {"Se": 0.22}]}, "ground_state": {"method": "r²SCAN+rVV10", "program": "dft", "energy_above_hull_meV_per_atom": 0, "magnetic_order": "none"}, "notes_on_the_results": {"notes": ["The cut breaks 5.7 Nb–Se (2.75 to 2.96 Å) bonds per nm², besides 2.8 Se–Se (2.94 Å) contacts, for the two new faces together.", "Another cut of this face gives 0.46 J/m², as the mean of its two sides."]}, "run_times": {"this_property": ["The learned potential PET-OMat, first guess at the structure, which DFT may not use (24 atoms): 11 s on 4 vCPUs (AMD EPYC).", "The learned potential PET-OMat, screening and relaxations of candidate slabs, 3 runs (at most 112 atoms): from 65 s (1 face) to 5.9 min (12 faces) on 16 vCPUs (AMD EPYC), summing to 11 min.", "r²SCAN+rVV10 relaxation in a fixed cell, 5 runs (cell with vacuum): from 76 s (24 atoms, 44 k-points, 6 steps) to 8.4 min (48 atoms, 33 k-points, 7 steps) on 16 vCPUs, summing to 15 min.", "r²SCAN+rVV10 single point, 8 runs: from 60 s (24 atoms, 448 k-points) to 2.3 min (48 atoms, 64 k-points, cell with vacuum) on 16 vCPUs (AMD EPYC), summing to 11 min.", "Together these used 9.9 vCPU-hours.", "These runs were for 5 cuts of its faces together."]}}